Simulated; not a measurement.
{"formula": "Ag3Sc(AsO4)2", "space_group": "C2/m", "property": "Seebeck coefficient against doping and temperature", "of": {"carriers": "electrons"}, "method": {"name": "Boltzmann equation at a constant relaxation time, on r²SCAN's bands with spin–orbit coupling", "program": "The DFT code and BoltzTraP2 26.3.1", "known_error": "In our only tests with gaps over 1 eV in r²SCAN, on three oxides and TiCoSb, whose gaps reach 2.2 eV, it fell short of all 14 measured coefficients, typically by a third."}, "notes": ["BoltzTraP2 interpolated the bands from 226 k-points that symmetry leaves distinct, and misses further points near the edges by about 1 meV.", "Each mass is that of one parabolic band with as many electrons and the same conductivity or Seebeck coefficient.", "The values without an axis are for grains of all orientations side by side. In so low a symmetry the axes are the conductivity's principal ones, which are found anew at each doping and temperature.", "While one sign of carrier conducts, the coefficient depends on how the relaxation time changes with energy, and not on its length. The second set of values has scattering in proportion to the density of states, which in doped crystals missed measurements by more, nearly always falling short, and sometimes had the wrong sign.", "The highest power factor is sought among the dopings of 10¹⁷ to 10²¹ per cm³ that give the coefficient the carriers' own sign, and leave the Fermi level within 0.5 eV of the gap.", "Doping only moves the Fermi level in the static crystal's bands, which is crude at 10²¹ per cm³. Phonon drag and polarons are left out, and whether the crystal can be so doped or so heated isn't calculated.", "The remaining notes are on the crystal's structure and ground state.", "r²SCAN puts Cu's and Ag's filled d levels too high, so such a compound's gap is typically 0.8 to 1.5 eV too narrow, and can close."], "caution": "Some of these results are doubtful; see the notes after them.", "structure": {"cell": {"a": 9.068, "b": 5.736, "c": 7.207, "beta": 94.28}, "sites": [["Ag", "2a", 0, 0, 0], ["Ag", "4i", 0.3265, 0, 0.8006], ["Sc", "2c", 0, 0, 0.5], ["As", "4i", 0.3407, 0, 0.2904], ["O", "4i", 0.2281, 0, 0.4659], ["O", "4i", 0.2403, 0, 0.0852], ["O", "8j", 0.0442, 0.2647, 0.7003]], "relaxed_in": "r²SCAN", "starting_structure": "a calculated one, made by putting other elements into a structure from the Materials Project or the Crystallography Open Database and relaxing it with the learned potential PET-OMat"}, "values": {"net_doping_per_cm3": [1e+18, 1e+19, 1e+20, 1e+21], "seebeck_coefficient_microvolt_per_K": {"300 K": [-374, -186, -56, null], "600 K": [-464, -270, -104, null], "900 K": [-518, -322, -144, null]}, "seebeck_coefficient_with_scattering_by_density_of_states_microvolt_per_K": {"300 K": [-324, -144, -33, null], "600 K": [-414, -222, -68, null], "900 K": [-466, -271, -99, null]}, "seebeck_coefficient_by_axis_microvolt_per_K": {"best conducting": {"300 K": [-374, -186, -56, null], "600 K": [-464, -270, -105, null], "900 K": [-518, -322, -144, null]}, "second": {"300 K": [-373, -186, -55, null], "600 K": [-464, -269, -104, null], "900 K": [-517, -321, -143, null]}, "third": {"300 K": [-373, -186, -56, null], "600 K": [-464, -270, -105, null], "900 K": [-518, -322, -144, null]}}, "conductivity_over_relaxation_time_1e18_per_ohm_m_s": {"300 K": [0.071, 0.7, 6.5, null], "600 K": [0.068, 0.68, 6.4, null], "900 K": [0.066, 0.65, 6.2, null]}, "conductivity_over_relaxation_time_by_axis_1e18_per_ohm_m_s": {"best conducting": {"300 K": [0.079, 0.79, 7.4, null], "600 K": [0.077, 0.76, 7.2, null], "900 K": [0.074, 0.74, 7.0, null]}, "second": {"300 K": [0.075, 0.74, 6.8, null], "600 K": [0.072, 0.71, 6.7, null], "900 K": [0.069, 0.68, 6.5, null]}, "third": {"300 K": [0.058, 0.57, 5.3, null], "600 K": [0.056, 0.55, 5.2, null], "900 K": [0.054, 0.53, 5.1, null]}}, "undoped_seebeck_coefficient_microvolt_per_K": {"900 K": -732}, "undoped_seebeck_coefficient_with_scattering_by_density_of_states_microvolt_per_K": {"900 K": -743}, "undoped_seebeck_coefficient_by_axis_microvolt_per_K": {"best conducting": {"900 K": -678}, "second": {"900 K": -776}, "third": {"900 K": -755}}, "undoped_conductivity_over_relaxation_time_1e18_per_ohm_m_s": {"900 K": 0.0027}, "undoped_conductivity_over_relaxation_time_by_axis_1e18_per_ohm_m_s": {"best conducting": {"900 K": 0.0031}, "second": {"900 K": 0.0028}, "third": {"900 K": 0.0022}}, "undoped_carriers_of_each_sign_per_cm3": {"900 K": 4e+16}, "fermi_level_above_the_conduction_band_bottom_eV": {"300 K": [-0.05, 0.03, 0.19, null], "600 K": [-0.15, -0.02, 0.18, null], "900 K": [-0.27, -0.09, 0.15, null]}, "conductivity_mass_in_electron_masses": {"300 K": [0.4, 0.4, 0.43, null], "600 K": [0.41, 0.42, 0.44, null], "900 K": [0.43, 0.43, 0.45, null]}, "seebeck_mass_in_electron_masses": {"300 K": [0.39, 0.39, 0.4, null], "600 K": [0.4, 0.4, 0.41, null], "900 K": [0.4, 0.4, 0.41, null]}, "highest_power_factor_over_relaxation_time_1e10_W_per_m_K2_s": {"300 K": 2.6, "600 K": 7.2, "900 K": 13}, "doping_at_that_power_factor_per_cm3": {"300 K": 2e+19, "600 K": 6e+19, "900 K": 1e+20}, "seebeck_coefficient_at_that_power_factor_microvolt_per_K": {"300 K": -132, "600 K": -132, "900 K": -136}, "gap_of_these_bands_eV": 1.4}, "ground_state": {"method": "r²SCAN", "program": "dft", "energy_above_hull_meV_per_atom": 17, "magnetic_order": "none"}, "notes_on_the_results": {"notes": ["The bands have a gap of 1.40 eV, against a gap of 1.43 eV without spin–orbit coupling.", "Within 0.3 eV of their bottom, the conduction bands have minima at Γ (one valley).", "The undoped values hang on the gap, and the coefficient above all on the assumption that electrons and holes have the same relaxation time. At 900 K they hold only for a perfect crystal, since a real one's defects can outnumber so few carriers. At 900 K the coefficient can be tens of μV/K off, since the sums count no state over 18 kT from the Fermi level. At 300 and 600 K the gap is too wide for the sums to give them.", "A null Seebeck coefficient at one doping is where the Fermi level would lie over 0.5 eV beyond the gap, which wasn't calculated."]}, "run_times": {"this_property": ["r²SCAN+SOC single point with band energies, 3 runs (14 atoms, 48 k-points): from 12 s (bands at 40 k-points) to 34 s (bands at 168 k-points) on 16 vCPUs (AMD EPYC), summing to 59 s.", "BoltzTraP2, band interpolation and Boltzmann transport (14 atoms, 8 bands, 226 irreducible k-points): 6 s on 4 vCPUs (AMD EPYC).", "BoltzTraP2, band interpolation and search for valleys (14 atoms, 8 bands, 226 irreducible k-points): 3 s on 4 vCPUs (AMD EPYC).", "Together these used 16 vCPU-minutes."]}}